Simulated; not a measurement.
{"material": "Sr₀.₅Ca₀.₅SnO₃/K₀.₅Ag₀.₅Ta₀.₅Nb₀.₅O₃ on KTaO₃(001)", "family": "junctions of perovskite oxides", "design": {"substrate": "KTaO3", "face": "001", "first": "Sr0.5Ca0.5SnO3", "second": "K0.5Ag0.5Ta0.5Nb0.5O3"}, "junction": "Sr₀.₅Ca₀.₅SnO₃/K₀.₅Ag₀.₅Ta₀.₅Nb₀.₅O₃ on KTaO₃(001)", "structure": "perovskite", "substrate": "KTaO₃", "face": "(001)", "method": {"program": "dft", "version": "0.2.0 for most permittivities and relaxations of superlattices", "settings": "PAW at 520 eV. Each layer is relaxed in r²SCAN as a strained bulk crystal. Its band edges are those of a dielectric-dependent hybrid, which is PBE0 with its share of exact exchange set once to the inverse of the layer's electronic permittivity in r²SCAN. r²SCAN adds the shifts from a finer k-mesh and from spin–orbit coupling. The potentials at the atoms of an r²SCAN superlattice line up the two layers, whose middles are held while the interfaces relax, and the barriers are the mean of its two interfaces'."}, "check_against_measurements": {"summary": "The barrier for holes was compared with five measured junctions (Schafranek et al., 2011; Treske et al., 2015; Baniecki et al., 2017; Kim et al., 2019; Hoffmann et al., 2026), which are too few for a verdict. Two of the five are photoemission values that their authors think 0.3 and 0.4 eV too small, and two more junctions were left out since laboratories disagree. Its mean error was 0.58 eV in a value, more than the measured values' mean size of 0.34 eV, and 0.43 eV in a change between two junctions, which beats predicting no change (0.73 eV) only through one of the five. Two barriers calculated as 1.1 eV were measured as 0.16 and 0.30 eV, and one calculated as −0.54 eV as 0.15 eV. HSE06, which hadn't been chosen beforehand, did better on the same five, with 0.37 eV in a value and 0.16 eV in a change. The barrier for electrons did worse than predicting no change, with a mean error of 1.2 eV on six junctions, whose values were derived from valence offsets and gaps, or from tunnelling fits that their authors call underestimates (Kim et al., 2017 and 2019; Cho et al., 2021). Alloys and the gaps are unchecked.", "properties": {"barrier for holes": {"bar": "missed, with too few cases, an error in a change of 0.43 eV, against a bar of 0.35 and 0.73 for predicting no change, and an error in a value of 0.58 eV, against a bar of 0.17", "least_change_taken_as_resolved": "0.75 eV"}}, "failed": {"barrier for electrons": "an error in a change of 0.83 eV, against a bar of 0.13 and 0.27 for predicting no change"}}, "warnings": "An alloy is one small ordered cell, the interfaces are undoped, and the atoms don't vibrate. Whether a layer could be grown, or would relax its strain, separate or take another structure, is untested. Each bulk layer keeps a centre of inversion, so a ferroelectric is calculated unpolarised. The superlattice's free planes can polarise. In five junctions with a titanate, barring their moves in the plane changed the r²SCAN line-up by up to 0.05 eV. Relaxed in the DFT code's r²SCAN, eleven alloys' lattice constants lay from 0.1% below to 0.8% above the interpolated ones, so an alloy's strains can be out by that much. Two B cations in equal amounts are in rock-salt order, whose gap may be far from a random alloy's. The layers share an AO plane at one interface and a BO₂ plane at the other, and the barriers are the mean of the two. Those planes leave no charge even where the cations' valences differ, so any electron gas is left out.", "definitions": "The barrier for electrons is the second layer's conduction edge less the first's, and that for holes is the first's valence edge less the second's. Of the four methods, the last is the result, and the only one that the check against measurements speaks of. The substrate only sets the lattice in the plane. Strain is positive under tension, against a lattice that in an alloy is interpolated linearly between calculated ones.", "barriers_from_the_first_layer_into_the_second_eV": {"r²SCAN": {"electrons": -0.463, "holes": -0.355}, "HSE06": {"electrons": -0.355, "holes": -0.471}, "dielectric-dependent hybrid": {"electrons": -0.539, "holes": -0.946}, "that hybrid with spin–orbit coupling": {"electrons": -0.611, "holes": -0.957}}, "calculated_alignment": "straddling (type I)", "layers": [{"material": "Sr₀.₅Ca₀.₅SnO₃", "is_an_ordered_model_of_an_alloy": true, "strains_along_the_cell_vectors_in_the_plane_percent": [-0.27, -0.27], "principal_strains_in_the_plane_percent": [-0.27, -0.27], "strain_along_the_growth_percent": 0.36, "mean_bonds_A": {"Sn–O": 2.061}, "mean_B_O_B_angles_degrees": {"in the plane": 151.9, "across the plane": 152.1}, "electronic_permittivity_r2scan": 3.95, "share_of_exact_exchange": 0.253, "orbitals_of_the_edges_r2scan": {"valence": {"O 2p": 0.99, "Sr 4p": 0.006}, "conduction": {"O 2s": 0.241, "O 2p": 0.22, "Sn 5s": 0.413, "Sr 5s": 0.06, "Ca 4s": 0.057}}, "gap_eV": {"r²SCAN": 2.975, "HSE06": 3.909, "dielectric-dependent hybrid": 4.666, "that hybrid with spin–orbit coupling": 4.67}, "structure_before_relaxing_A": {"symbols": ["O", "O", "O", "O", "O", "O", "O", "O", "O", "O", "O", "O", "Sn", "Sn", "Sn", "Sn", "Sr", "Ca", "Sr", "Ca"], "cell": [[5.643, 0.0, 0.0], [0.0, 5.643, 0.0], [0.0, 0.0, 8.013754]], "positions": [[1.269675, 1.551825, -0.200359], [4.091175, 1.269675, 0.200359], [1.551825, 4.373325, -0.200359], [4.373325, 4.091175, 0.200359], [0.282128, 0.0, 2.003438], [2.539372, 2.8215, 2.003438], [1.269675, 1.551825, 4.207236], [4.091175, 1.269675, 3.806518], [1.551825, 4.373325, 4.207236], [4.373325, 4.091175, 3.806518], [-0.282128, 0.0, 6.010315], [3.103628, 2.8215, 6.010315], [0.0, 0.0, 0.0], [2.8215, 2.8215, 0.0], [0.0, 0.0, 4.006877], [2.8215, 2.8215, 4.006877], [2.8215, 0.0, 2.003438], [0.0, 2.8215, 2.003438], [2.8215, 0.0, 6.010315], [0.0, 2.8215, 6.010315]]}, "structure_after_relaxing_A": {"symbols": ["O", "O", "O", "O", "O", "O", "O", "O", "O", "O", "O", "O", "Sn", "Sn", "Sn", "Sn", "Sr", "Ca", "Sr", "Ca"], "cell": [[5.643, 0.0, 0.0], [0.0, 5.643, 0.0], [0.0, 0.0, 8.029565]], "positions": [[1.143798, 1.674019, 7.623463], [3.988291, 1.172974, 0.289805], [1.654709, 4.470026, 7.73976], [4.499202, 3.968981, 0.406102], [0.410012, 0.237996, 2.007391], [2.300947, 2.860775, 2.007391], [1.143798, 1.674019, 4.420885], [3.988291, 1.172974, 3.724978], [1.654709, 4.470026, 4.304587], [4.499202, 3.968981, 3.60868], [5.232988, -0.237996, 6.022174], [3.342053, 2.782225, 6.022174], [0.0, 0.0, -0.0], [2.8215, 2.8215, 0.0], [0.0, 0.0, 4.014783], [2.8215, 2.8215, 4.014783], [2.85782, -0.201805, 2.007391], [-0.04441, 2.595499, 2.007391], [2.78518, 0.201805, 6.022174], [0.04441, 3.047501, 6.022174]]}}, {"material": "K₀.₅Ag₀.₅Ta₀.₅Nb₀.₅O₃", "is_an_ordered_model_of_an_alloy": true, "strains_along_the_cell_vectors_in_the_plane_percent": [0.75, 0.75], "principal_strains_in_the_plane_percent": [0.75, 0.75], "strain_along_the_growth_percent": 0.24, "mean_bonds_A": {"Ta–O": 1.99, "Nb–O": 1.993}, "mean_B_O_B_angles_degrees": {"in the plane": 179.9, "across the plane": 180.0}, "electronic_permittivity_r2scan": 5.75, "share_of_exact_exchange": 0.174, "orbitals_of_the_edges_r2scan": {"valence": {"O 2p": 0.836, "Ag 4d": 0.163}, "conduction": {"Ta 5d": 0.423, "Nb 4d": 0.57}}, "gap_eV": {"r²SCAN": 2.157, "HSE06": 3.083, "dielectric-dependent hybrid": 3.181, "that hybrid with spin–orbit coupling": 3.101}, "structure_before_relaxing_A": {"symbols": ["O", "O", "O", "O", "O", "O", "O", "O", "O", "O", "O", "O", "Ta", "Nb", "Nb", "Ta", "K", "Ag", "K", "Ag"], "cell": [[5.643, 0.0, 0.0], [0.0, 5.643, 0.0], [0.0, 0.0, 7.885574]], "positions": [[1.269675, 1.551825, -0.19714], [4.091175, 1.269675, 0.19714], [1.551825, 4.373325, -0.19714], [4.373325, 4.091175, 0.19714], [0.28215, 0.0, 1.971394], [2.53935, 2.8215, 1.971394], [1.269675, 1.551825, 4.139927], [4.091175, 1.269675, 3.745648], [1.551825, 4.373325, 4.139927], [4.373325, 4.091175, 3.745648], [-0.28215, 0.0, 5.914181], [3.10365, 2.8215, 5.914181], [0.0, 0.0, 0.0], [2.8215, 2.8215, 0.0], [0.0, 0.0, 3.942787], [2.8215, 2.8215, 3.942787], [2.8215, 0.0, 1.971394], [0.0, 2.8215, 1.971394], [2.8215, 0.0, 5.914181], [0.0, 2.8215, 5.914181]]}, "structure_after_relaxing_A": {"symbols": ["O", "O", "O", "O", "O", "O", "O", "O", "O", "O", "O", "O", "Ta", "Nb", "Nb", "Ta", "K", "Ag", "K", "Ag"], "cell": [[5.643, 0.0, 0.0], [0.0, 5.643, 0.0], [-0.000146, 3.1e-05, 7.939794]], "positions": [[1.410405, 1.408601, 7.939274], [4.23421, 1.410308, 0.000176], [1.408643, 4.232723, 7.939618], [4.232449, 4.234431, 0.00052], [0.000511, 0.000346, 1.984466], [2.820777, 2.821262, 1.985406], [1.412963, 1.410867, 3.970399], [4.231654, 1.412649, 3.9697], [1.4112, 4.230383, 3.970093], [4.229891, 4.232164, 3.969395], [5.642343, -0.000315, 5.955328], [2.822077, 2.821769, 5.954388], [0.0, 0.0, -0.0], [2.8215, 2.8215, -0.0], [-7.3e-05, 1.6e-05, 3.969897], [2.821427, 2.821516, 3.969897], [2.821297, -3.7e-05, 1.984698], [9.2e-05, 2.821074, 1.98421], [2.821557, 6.8e-05, 5.955095], [-0.000238, 2.821957, 5.955584]]}}], "superlattice": {"thicknesses_A": {"K₀.₅Ag₀.₅Ta₀.₅Nb₀.₅O₃": 21.8, "Sr₀.₅Ca₀.₅SnO₃": 26.1}, "atoms_held": [1, 3, 6, 8, 11, 14, 17, 20, 23, 26, 29, 31, 34, 36, 39, 42, 45, 48, 51, 53, 56, 59, 63, 66, 70, 73, 76, 79, 82, 85, 89, 92, 95, 98, 102, 105, 108, 111, 115, 118], "structure_before_relaxing_A": {"symbols": ["O", "O", "O", "O", "O", "O", "O", "O", "O", "O", "O", "O", "O", "O", "O", "O", "O", "O", "O", "O", "O", "O", "O", "O", "O", "O", "O", "O", "O", "O", "O", "O", "O", "Ta", "Ta", "Ta", "Nb", "Nb", "Nb", "Nb", "Nb", "Ta", "Ta", "Ta", "K", "K", "K", "Ag", "Ag", "Ag", "K", "K", "Ag", "Ag", "Ag", "O", "O", "O", "O", "O", "O", "O", "O", "O", "O", "O", "O", "O", "O", "O", "O", "O", "O", "O", "O", "O", "O", "O", "O", "O", "O", "O", "O", "O", "O", "O", "O", "O", "O", "O", "O", "O", "O", "O", "Sn", "Sn", "Sn", "Sn", "Sn", "Sn", "Sn", "Sn", "Sn", "Sn", "Sn", "Sn", "Sn", "Sr", "Sr", "Sr", "Ca", "Ca", "Ca", "Sr", "Sr", "Sr", "Sr", "Ca", "Ca", "Ca"], "cell": [[5.643, 0.0, 0.0], [0.0, 5.643, 0.0], [-0.000402, 8.5e-05, 47.93052]], "positions": [[1.41015, 1.408655, 47.93], [1.410405, 1.408601, 7.939274], [1.410259, 1.408632, 15.879068], [4.234064, 1.410339, 7.93997], [4.233918, 1.41037, 15.879764], [1.408388, 4.232777, 47.930344], [1.408643, 4.232723, 7.939618], [1.408497, 4.232754, 15.879412], [4.232303, 4.234462, 7.940314], [4.232157, 4.234493, 15.880108], [0.000511, 0.000346, 1.984466], [0.000365, 0.000377, 9.92426], [0.000219, 0.000408, 17.864054], [2.820777, 2.821262, 1.985406], [2.820631, 2.821293, 9.9252], [2.820485, 2.821324, 17.864994], [1.412963, 1.410867, 3.970399], [1.412817, 1.410898, 11.910193], [1.412671, 1.410929, 19.849987], [4.231654, 1.412649, 3.9697], [4.231508, 1.41268, 11.909494], [4.231362, 1.412711, 19.849288], [1.4112, 4.230383, 3.970093], [1.411054, 4.230414, 11.909887], [1.410908, 4.230445, 19.849681], [4.229891, 4.232164, 3.969395], [4.229745, 4.232195, 11.909189], [4.229599, 4.232226, 19.848983], [5.642343, 5.642685, 5.955328], [5.642197, 5.642716, 13.895122], [2.822077, 2.821769, 5.954388], [2.821931, 2.8218, 13.894182], [2.821785, 2.821831, 21.833976], [0.0, -0.0, 0.0], [5.642854, 3.1e-05, 7.939794], [5.642708, 6.2e-05, 15.879588], [2.821354, 2.821531, 7.939794], [2.821208, 2.821562, 15.879588], [5.642927, 1.6e-05, 3.969897], [5.642781, 4.7e-05, 11.909691], [5.642635, 7.8e-05, 19.849485], [2.821427, 2.821516, 3.969897], [2.821281, 2.821547, 11.909691], [2.821135, 2.821578, 19.849485], [2.821297, 5.642963, 1.984698], [2.821151, 5.642994, 9.924492], [2.821005, 5.643025, 17.864286], [9.2e-05, 2.821074, 1.98421], [-5.4e-05, 2.821105, 9.924004], [5.6428, 2.821136, 17.863798], [2.821557, 6.8e-05, 5.955095], [2.821411, 9.9e-05, 13.894889], [5.642762, 2.821957, 5.955584], [5.642616, 2.821988, 13.895378], [5.64247, 2.822019, 21.835172], [1.143397, 1.674104, 23.435723], [1.143397, 1.674104, 31.465288], [1.143397, 1.674104, 39.494853], [3.98789, 1.173059, 24.13163], [3.98789, 1.173059, 32.161195], [3.987889, 1.173059, 40.19076], [3.988291, 1.172974, 0.289805], [1.654308, 4.470111, 23.55202], [1.654308, 4.470111, 31.581585], [1.654308, 4.470111, 39.61115], [4.498801, 3.969066, 24.247927], [4.498801, 3.969066, 32.277492], [4.498801, 3.969066, 40.307057], [4.499202, 3.968981, 0.406102], [0.40961, 0.238081, 25.849216], [0.40961, 0.238081, 33.878781], [0.40961, 0.238081, 41.908346], [2.300545, 2.86086, 25.849216], [2.300545, 2.86086, 33.878781], [2.300545, 2.86086, 41.908346], [1.143397, 1.674104, 28.26271], [1.143397, 1.674104, 36.292275], [1.143397, 1.674104, 44.32184], [3.98789, 1.173059, 27.566803], [3.98789, 1.173059, 35.596368], [3.987889, 1.173059, 43.625933], [1.654308, 4.470111, 28.146412], [1.654308, 4.470111, 36.175977], [1.654308, 4.470111, 44.205542], [4.498801, 3.969066, 27.450505], [4.498801, 3.969066, 35.48007], [4.498801, 3.969066, 43.509635], [5.232586, 5.405089, 21.834434], [5.232586, 5.405089, 29.863999], [5.232586, 5.405089, 37.893564], [5.232586, 5.405089, 45.923129], [3.341652, 2.78231, 29.863999], [3.341652, 2.78231, 37.893564], [3.341652, 2.78231, 45.923129], [5.642598, 8.5e-05, 23.841825], [5.642598, 8.5e-05, 31.87139], [5.642598, 8.5e-05, 39.900955], [2.821098, 2.821585, 23.841825], [2.821098, 2.821585, 31.87139], [2.821098, 2.821585, 39.900955], [2.8215, 2.8215, -0.0], [5.642598, 8.5e-05, 27.856608], [5.642598, 8.5e-05, 35.886173], [5.642598, 8.5e-05, 43.915738], [2.821098, 2.821585, 27.856608], [2.821098, 2.821585, 35.886173], [2.821098, 2.821585, 43.915738], [2.857418, 5.44128, 25.849216], [2.857418, 5.44128, 33.878781], [2.857418, 5.44128, 41.908346], [5.598188, 2.595584, 25.849216], [5.598188, 2.595584, 33.878781], [5.598188, 2.595584, 41.908346], [2.784778, 0.20189, 21.834434], [2.784778, 0.20189, 29.863999], [2.784778, 0.20189, 37.893564], [2.784778, 0.20189, 45.923129], [0.044008, 3.047586, 29.863999], [0.044008, 3.047586, 37.893564], [0.044008, 3.047586, 45.923129]]}, "structure_after_relaxing_A": {"symbols": ["O", "O", "O", "O", "O", "O", "O", "O", "O", "O", "O", "O", "O", "O", "O", "O", "O", "O", "O", "O", "O", "O", "O", "O", "O", "O", "O", "O", "O", "O", "O", "O", "O", "Ta", "Ta", "Ta", "Nb", "Nb", "Nb", "Nb", "Nb", "Ta", "Ta", "Ta", "K", "K", "K", "Ag", "Ag", "Ag", "K", "K", "Ag", "Ag", "Ag", "O", "O", "O", "O", "O", "O", "O", "O", "O", "O", "O", "O", "O", "O", "O", "O", "O", "O", "O", "O", "O", "O", "O", "O", "O", "O", "O", "O", "O", "O", "O", "O", "O", "O", "O", "O", "O", "O", "O", "Sn", "Sn", "Sn", "Sn", "Sn", "Sn", "Sn", "Sn", "Sn", "Sn", "Sn", "Sn", "Sn", "Sr", "Sr", "Sr", "Ca", "Ca", "Ca", "Sr", "Sr", "Sr", "Sr", "Ca", "Ca", "Ca"], "cell": [[5.643, 0.0, 0.0], [0.0, 5.643, 0.0], [-0.000402, 8.5e-05, 47.93052]], "positions": [[1.24206, 1.519943, 47.562449], [1.410405, 1.408601, 7.939274], [1.377283, 1.427514, 15.806324], [4.234064, 1.410339, 7.93997], [4.200171, 1.400068, 15.896826], [1.551394, 4.397649, 47.6678], [1.408643, 4.232723, 7.939618], [1.392215, 4.243145, 15.861589], [4.232303, 4.234462, 7.940314], [4.215591, 4.23256, 15.93582], [0.155674, 0.120433, 1.973947], [0.000365, 0.000377, 9.92426], [0.090878, 0.079236, 17.86421], [2.585094, 2.780021, 2.017097], [2.820631, 2.821293, 9.9252], [2.656785, 2.761557, 17.855531], [1.373524, 1.454088, 4.103948], [1.412817, 1.410898, 11.910193], [1.367887, 1.446217, 20.03451], [4.20442, 1.412895, 3.923553], [4.231508, 1.41268, 11.909494], [4.11653, 1.24861, 19.809541], [1.437637, 4.290164, 4.020687], [1.411054, 4.230414, 11.909887], [1.595838, 4.34814, 19.942995], [4.252861, 4.235386, 3.884625], [4.229745, 4.232195, 11.909189], [4.38752, 4.075838, 19.580953], [5.598015, 5.637094, 5.957805], [5.642197, 5.642716, 13.895122], [2.870996, 2.846923, 5.957507], [2.821931, 2.8218, 13.894182], [3.137589, 2.890261, 21.772815], [-0.010414, 0.00387, 0.026993], [5.642854, 3.1e-05, 7.939794], [5.735648, 0.009364, 15.87444], [2.821354, 2.821531, 7.939794], [2.912088, 2.817194, 15.877918], [5.665513, -0.096335, 3.986301], [5.642781, 4.7e-05, 11.909691], [5.639977, 0.094953, 19.847853], [2.814904, 2.725516, 3.957353], [2.821281, 2.821547, 11.909691], [2.877021, 2.925424, 19.834134], [2.83953, 5.584682, 2.007686], [2.821151, 5.642994, 9.924492], [2.842551, 5.654052, 17.827019], [0.006497, 2.763001, 2.012419], [-5.4e-05, 2.821105, 9.924004], [5.732146, 2.864966, 17.835527], [2.830008, -0.019529, 5.965358], [2.821411, 9.9e-05, 13.894889], [5.631341, 2.767396, 5.970795], [5.642616, 2.821988, 13.895378], [5.634682, 2.904551, 21.917518], [1.184634, 1.629546, 23.443727], [1.143397, 1.674104, 31.465288], [1.140976, 1.676473, 39.494392], [3.986556, 1.151751, 24.009747], [3.98789, 1.173059, 32.161195], [3.984304, 1.171474, 40.189943], [4.09594, 1.180173, 0.020486], [1.727554, 4.528874, 23.682976], [1.654308, 4.470111, 31.581585], [1.655088, 4.472856, 39.624045], [4.471255, 3.988803, 24.282444], [4.498801, 3.969066, 32.277492], [4.497403, 3.969947, 40.312876], [4.511391, 4.018107, 0.218513], [0.375245, 0.259112, 25.851725], [0.40961, 0.238081, 33.878781], [0.395173, 0.249618, 41.911675], [2.327058, 2.80477, 25.85491], [2.300545, 2.86086, 33.878781], [2.30541, 2.838656, 41.910155], [1.146249, 1.678001, 28.268025], [1.143397, 1.674104, 36.292275], [1.12523, 1.676308, 44.345889], [3.987728, 1.169999, 27.594222], [3.98789, 1.173059, 35.596368], [3.9679, 1.149619, 43.681797], [1.663574, 4.477359, 28.121641], [1.654308, 4.470111, 36.175977], [1.659269, 4.479792, 44.164565], [4.509488, 3.963951, 27.458946], [4.498801, 3.969066, 35.48007], [4.492888, 3.961583, 43.525036], [5.38761, 5.430182, 21.76523], [5.239122, 5.401024, 29.866355], [5.232586, 5.405089, 37.893564], [5.319637, 5.417583, 45.952229], [3.339724, 2.790609, 29.868732], [3.341652, 2.78231, 37.893564], [3.287813, 2.851431, 45.920479], [5.658945, -0.033602, 23.83964], [5.642598, 8.5e-05, 31.87139], [5.640098, 0.002973, 39.901117], [2.814895, 2.82138, 23.843592], [2.821098, 2.821585, 31.87139], [2.821317, 2.820502, 39.900152], [2.841027, 2.825384, 0.007647], [5.643924, 0.003837, 27.859303], [5.642598, 8.5e-05, 35.886173], [5.643307, -0.008488, 43.918162], [2.828654, 2.823247, 27.860765], [2.821098, 2.821585, 35.886173], [2.804471, 2.81216, 43.918962], [2.861733, 5.467769, 25.842984], [2.857418, 5.44128, 33.878781], [2.855262, 5.440493, 41.915056], [5.619082, 2.609121, 25.851571], [5.598188, 2.595584, 33.878781], [5.599687, 2.604646, 41.913622], [2.798435, 0.14236, 21.857492], [2.786019, 0.200401, 29.860301], [2.784778, 0.20189, 37.893564], [2.803025, 0.140371, 45.924434], [0.041514, 3.045298, 29.862381], [0.044008, 3.047586, 37.893564], [0.01316, 3.004158, 45.998329]]}}, "run_times": ["r²SCAN relaxation of a strained layer in the DFT code, 4 runs (20 atoms): 49 to 111 s each on 16 vCPUs (AMD EPYC, Intel Xeon).", "r²SCAN bands and permittivity of a strained layer in the DFT code, 2 runs (20 atoms): 66 to 154 s each on 16 vCPUs (AMD EPYC).", "r²SCAN, HSE06, dielectric-dependent hybrid and spin–orbit levels of a strained layer in the DFT code, 2 runs (20 atoms): 187 to 216 s each on 16 vCPUs (Intel Xeon).", "r²SCAN relaxation of the superlattice (120 atoms): 618 s on 16 vCPUs (Intel Xeon)."]}